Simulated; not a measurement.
{"formula": "CoSi", "space_group": "P2_13", "property": "relaxed structure and ground state", "method": {"name": "rev-vdW-DF2", "program": "VASP 6.6.1", "in_general": "The crystal is relaxed with density functional theory in VASP, a plane-wave PAW code, using rev-vdW-DF2, a nonlocal van der Waals functional, with spin. DFT starts from a learned potential's guess (PET-MAD or PET-OMat) where that lies near the starting structure, and from the starting structure too where the guess goes far. A few collinear magnetic orders are tried wherever a moment survives, and the relaxation keeps the starting symmetry unless such an order lowers it. All this is at 0 K, for perfectly ordered crystals, without zero-point energy, spin–orbit coupling or a Hubbard U. VASP gives the energies, forces and stresses, and our own optimiser moves the atoms and the cell, with the stress corrected for the finite cutoff."}, "values": {"volume_Å3_per_atom": 10.78, "density_g_per_cm3": 6.7, "formation_energy_eV_per_atom": -0.595, "band_gap_eV": 0.0, "magnetic_order": "none"}, "structure": {"cell": {"a": 4.419}, "sites": [["Co", "4a", 0.1049, 0.1049, 0.1049], ["Si", "4a", 0.4071, 0.4071, 0.4071]], "relaxed_in": "rev-vdW-DF2", "starting_structure": "a measured one from the Crystallography Open Database", "before_relaxation": {"space_group": "P2_13", "cell": {"a": 4.438}, "sites": [["Co", "4a", 0.11, 0.11, 0.11], ["Si", "4a", 0.407, 0.407, 0.407]]}}, "measured": ["Measured at an unlisted temperature: a = 4.438 Å (Boren, Arkiv foer Kemi, Mineralogi och Geologi, A 11, 1, 1933; COD 1010036). Cells that old were often given in kX units, and so may be 0.2% too short. The relaxed volume is 1.3% smaller. In the measured cell, the relaxed fractional coordinates put every atom within 0.04 Å of its measured place."], "notes_on_the_results": {"notes": ["Relaxed CoSi: space group P2_13, 8 atoms in the primitive cell, 10.78 Å³ per atom, 6.70 g/cm³", "Neighbours: Co has 7 Si (1 at 2.31, 3 at 2.33 and 3 at 2.43 Å) and 6 Co at 2.72 Å. Si has 7 Co (1 at 2.31, 3 at 2.33 and 3 at 2.43 Å) and 6 Si at 2.74 Å.", "Formation energy: −0.595 eV per atom, from ferromagnetic hcp Co (space group P6_3/mmc) and Si (space group Fd-3m).", "Magnetism: no moments. No lower state came from starting with parallel or opposed spins.", "Band gap (rev-vdW-DF2): none, as the valence and conduction bands overlap, by at least 0.22 eV. The density of states at the Fermi level, averaged over about 0.1 eV, is 0.17 per eV per atom."]}, "run_times": {"this_calculation": ["The learned potential PET-OMat, first guess at the structure, which DFT may not use (8 atoms): 12 s on 4 vCPUs (AMD EPYC).", "VASP, rev-vdW-DF2 single point, 7 runs (8 atoms): from 18 s (256 k-points, light settings) to 57 s (250 k-points, spin-polarised, light settings) on 16 vCPUs, summing to 4.6 min.", "VASP, rev-vdW-DF2 single point, 4 runs (16 atoms, spin-polarised, light settings): from 2.1 min to 2.8 min (both of those: 128 k-points) on 32 vCPUs, summing to 10 min.", "The learned potential PET-OMat, finite-difference Hessian to precondition DFT's relaxation (8 atoms): 10 s on 4 vCPUs (AMD EPYC).", "VASP, rev-vdW-DF2 relaxation (8 atoms, 250 k-points, 3 steps): 78 s on 16 vCPUs (Intel Xeon).", "VASP, rev-vdW-DF2 single point with band energies (8 atoms, 500 k-points, bands at 351 k-points): 2.3 min on 16 vCPUs (AMD EPYC).", "Together these used 7.6 vCPU-hours."]}}